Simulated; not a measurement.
{"formula": "Sr3Al2WO9", "space_group": "P-3m1", "property": "Seebeck coefficient against doping and temperature", "of": {"carriers": "electrons"}, "method": {"name": "Boltzmann equation at a constant relaxation time, on HSE06's bands with spin–orbit coupling, as our own script fitted them to its levels and r²SCAN's", "program": "The DFT code and BoltzTraP2 26.3.1", "known_error": "In our only tests with gaps over 1 eV in r²SCAN, on three oxides and TiCoSb, whose gaps reach 2.2 eV, it fell short of all 14 measured coefficients, typically by a third."}, "notes": ["BoltzTraP2 interpolated the bands from 183 k-points that symmetry leaves distinct, and misses further points near the edges by about 1 meV.", "Each mass is that of one parabolic band with as many electrons and the same conductivity or Seebeck coefficient.", "The values without an axis are for grains of all orientations side by side.", "While one sign of carrier conducts, the coefficient depends on how the relaxation time changes with energy, and not on its length. The second set of values has scattering in proportion to the density of states, which in doped crystals missed measurements by more, nearly always falling short, and sometimes had the wrong sign.", "Doping only moves the Fermi level in the static crystal's bands, which is crude at 10²¹ per cm³. Phonon drag and polarons are left out, and whether the crystal can be so doped or so heated isn't calculated.", "The remaining notes are on the crystal's structure and ground state.", "The gap in r²SCAN is typically 20 to 30% too narrow, by our tests.", "With spin–orbit coupling a gap in r²SCAN is usually too narrow, so it needn't be nearer the real one than the gap without."], "caution": "Some of these results are doubtful; see the notes after them.", "values": {"net_doping_per_cm3": [1e+18, 1e+19, 1e+20, 1e+21], "seebeck_coefficient_microvolt_per_K": {"300 K": [-535, -340, -177, -119], "600 K": [-715, -518, -330, -178], "900 K": [-789, -591, -395, -210]}, "seebeck_coefficient_with_scattering_by_density_of_states_microvolt_per_K": {"300 K": [-448, -253, -81, -5], "600 K": [-574, -377, -188, -58], "900 K": [-664, -466, -273, -115]}, "seebeck_coefficient_by_axis_microvolt_per_K": {"a": {"300 K": [-535, -341, -178, -124], "600 K": [-721, -524, -336, -184], "900 K": [-796, -598, -402, -217]}, "c": {"300 K": [-533, -338, -174, -99], "600 K": [-687, -490, -300, -140], "900 K": [-748, -550, -353, -166]}}, "conductivity_over_relaxation_time_1e18_per_ohm_m_s": {"300 K": [0.02, 0.2, 1.8, 13], "600 K": [0.014, 0.14, 1.4, 12], "900 K": [0.011, 0.11, 1.1, 10]}, "conductivity_over_relaxation_time_by_axis_1e18_per_ohm_m_s": {"a": {"300 K": [0.025, 0.24, 2.2, 16], "600 K": [0.018, 0.18, 1.7, 15], "900 K": [0.014, 0.14, 1.4, 13]}, "c": {"300 K": [0.011, 0.11, 1.0, 6.9], "600 K": [0.0072, 0.072, 0.69, 5.2], "900 K": [0.0048, 0.048, 0.47, 3.9]}}, "fermi_level_above_the_conduction_band_bottom_eV": {"300 K": [-0.09, -0.03, 0.04, 0.15], "600 K": [-0.27, -0.15, -0.03, 0.12], "900 K": [-0.49, -0.31, -0.13, 0.07]}, "conductivity_mass_in_electron_masses": {"300 K": [1.4, 1.4, 1.6, 2.2], "600 K": [2.0, 2.0, 2.1, 2.4], "900 K": [2.5, 2.5, 2.6, 2.8]}, "seebeck_mass_in_electron_masses": {"300 K": [1.4, 1.4, 1.7, 4.5], "600 K": [2.8, 2.8, 3.0, 3.9], "900 K": [3.3, 3.3, 3.3, 3.5]}, "highest_power_factor_over_relaxation_time_1e10_W_per_m_K2_s": {"300 K": 19, "600 K": 37, "900 K": 45}, "doping_at_that_power_factor_per_cm3": {"300 K": 1e+21, "600 K": 1e+21, "900 K": 1e+21}, "seebeck_coefficient_at_that_power_factor_microvolt_per_K": {"300 K": -119, "600 K": -178, "900 K": -210}, "gap_of_these_bands_eV": 3.39}, "structure": {"cell": {"a": 5.426, "c": 6.684}, "sites": [["Sr", "1a", 0, 0, 0], ["Sr", "2d", "1/3", "2/3", 0.3143], ["Al", "2d", "1/3", "2/3", 0.8522], ["W", "1b", 0, 0, 0.5], ["O", "3e", 0.5, 0, 0], ["O", "6i", 0.1669, 0.8331, 0.6651]], "relaxed_in": "r²SCAN", "starting_structure": "a calculated one from the Alexandria database"}, "ground_state": {"method": "r²SCAN", "program": "dft", "energy_above_hull_meV_per_atom": 0, "magnetic_order": "none"}, "notes_on_the_results": {"notes": ["The bands are r²SCAN's, corrected by a fit to HSE06's own levels at 51 k-points. Near the edges the fit misses a point that is left out of it by about 1 meV, on average.", "The bands have a gap of 3.39 eV, against a gap of 2.37 eV in r²SCAN with spin–orbit coupling.", "Within 0.3 eV of their bottom, the conduction bands have minima at Γ (one valley) and at Γ (one valley, 0.13 eV higher).", "The highest power factor is sought among the dopings of 10¹⁷ to 10²¹ per cm³ that give the coefficient the carriers' own sign, and leave the Fermi level within 0.5 eV of the gap. At 300, 600 and 900 K it is still rising at one of those limits."]}, "run_times": {"this_property": ["r²SCAN+SOC single point with band energies, 4 runs (15 atoms, 72 k-points): from 6 s (bands at 6 k-points) to 15 s (bands at 86 k-points) on 16 vCPUs (AMD EPYC), summing to 46 s.", "Gaussian-process model of a hybrid's correction to the bands, 3 runs: 1 to 2 s each on 4 vCPUs (AMD EPYC), summing to 4 s.", "HSE06+SOC single point with band energies, 2 runs (15 atoms, 18 k-points, light settings): 82 s (bands at 25 k-points) and 97 s (bands at 20 k-points) on 16 vCPUs (AMD EPYC).", "BoltzTraP2, band interpolation and Boltzmann transport (15 atoms, 8 bands, 183 irreducible k-points): 4 s on 4 vCPUs (AMD EPYC).", "BoltzTraP2, band interpolation and search for valleys (15 atoms, 8 bands, 183 irreducible k-points): 2 s on 4 vCPUs (AMD EPYC).", "Together these used 61 vCPU-minutes."]}}